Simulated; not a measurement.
{"material": "GdSi₂ on GaN(10-10)", "family": "contacts to nitride semiconductors", "design": {"semiconductor": "GaN", "face": "(10-10)", "contact": "GdSi2"}, "name": "GdSi₂ on GaN(10-10)", "semiconductor": "GaN", "semiconductor_face": "(10-10)", "contact": "GdSi2", "contact_structure": "ThSi₂ type", "contact_space_group": "I4_1/amd", "spin": "none, so any magnetic order is left out", "terminating_element": null, "segregated_element": null, "method": "Periodic cells of alternating semiconductor and contact, each with two interfaces and its own orientation of the contact, which takes the strain. The learned potential PET-MAD chose each cell's endings and arrangement. Our DFT code then relaxed all but the semiconductor's middle in r²SCAN (PAW, 480 eV). A barrier joins r²SCAN's Fermi level to the bulk's HSE06 band edges through the electrostatic potential in that middle, with spin–orbit coupling in the valence edge. It and the interface energy are means of the cell's two interfaces. The interface energy is against the bulk semiconductor and the strained contact, whose strain energy is the learned potential's, at the chemical potentials given, which are in the middle of any range that is left free, and against the pure element for any added atoms. That with no reservoir has each cell at the potentials that favour it least, of those that the two crystals allow. A relaxation has settled once its forces are under 0.12 eV/Å and the next step promises under 0.03 eV, or once they are under 0.35 eV/Å and two steps have gained under 0.03 eV.", "check_against_measurements": {"summary": "This method failed its comparison with measurements on such contacts. Against published electron barriers of 13 contacts on GaN and AlN, it was 1.16 eV off (root mean square), though studies of n-type and p-type layers differ by more than that among themselves. Within one study, the difference between two contacts was 1.00 eV off, which is worse than the 0.42 eV of predicting none. AlGaN₂, BN, most compounds and interface energies are unchecked. That comparison came before the search was made to favour stoichiometric faces, and a rerun of most of its cases was still worse than predicting none. The calculated gaps of GaN and AlN are 3.15 and 5.61 eV, against a measured 3.43 (Liu et al., MRS Proceedings) and 6.02 (Physical Review B 82, 075208, 2010). So these values are this method's, and aren't known to be a real contact's.", "properties": {}}, "known_limit": "Where our DFT code holds a lanthanide's 4f shell in the core, it uses pslibrary's PAW files with an added f projector. That projector was set by agreement with VASP, so a repeat in VASP isn't wholly independent.", "notes": ["with one cell, the barrier is that of the arrangement found, and another search could give a different one", "the 4f electrons of Gd are held in the core, as for a trivalent atom", "every interface is clean and at 0 K; the search lets the outer 3 to 4 Å of each crystal mix, which for a reactive metal can take up most or all of the contact, as that may be only 11 Å thick", "the search is short and can miss the lowest arrangement, and the barriers have no image lowering or band bending", "the k-mesh is shifted to leave out the zone's centre, so states at a band's very edge aren't sampled; a negative barrier means that the Fermi level lies in the band, and its size is rough", "VASP supplied the band edges' small steps from the k-mesh to the true extrema, and the spin–orbit shift", "the learned potential was given Y in place of Gd", "in choosing the cells, any more or less N than a stoichiometric face has was priced at whichever end of the semiconductor's range of chemical potentials favours it least"], "electron_barrier_eV": 0.97, "hole_barrier_eV": 2.19, "hse06_band_gap_eV": 3.15, "interface_energy_J_per_m2": 0.21, "interface_energy_with_no_reservoir_J_per_m2": 1.0, "values_are": "means over the cells", "cells_without_a_result": 0, "barrier_standard_error_eV": 0.27, "barrier_standard_error_is": "from the 0.27 eV by which such a contact's cells usually scatter", "chemical_potentials_against_the_elements_eV": {"Ga": -0.65, "N": -0.65, "Gd": -0.92, "Si": -0.46}, "cells": [{"contact_face": "(001)", "contact_strains_percent": [6.7, -5.8], "area_angstrom2": 66.2, "formula": "Ga61Gd21N64Si32", "electron_barrier_eV": 0.97, "hole_barrier_eV": 2.19, "interface_energy_J_per_m2": 0.21, "rough_electron_barriers_at_the_semiconductors_upper_and_lower_faces_from_the_field_in_its_middle_eV": [0.74, 1.2], "k_mesh": [4, 4, 1], "largest_force_eV_per_angstrom": 0.082, "relaxation_settled": true, "thickest_mixed_layer_angstrom": 0.0, "contact_atoms": 53, "contact_atoms_over_3.6_angstrom_from_the_semiconductors": 37, "structure_from_the_learned_potential": {"lattice_angstrom": [[3.188, 5.194, 0.0], [-9.565, 5.194, 0.0], [4.895, -1.26, 38.256]], "species": ["Si", "Si", "Si", "Si", "Si", "Si", "Si", "Gd", "Si", "Gd", "Gd", "Gd", "Gd", "N", "N", "N", "N", "Ga", "Ga", "N", "N", "Ga", "Ga", "N", "Ga", "Ga", "N", "Ga", "Ga", "N", "Ga", "N", "N", "N", "Ga", "N", "N", "N", "N", "Ga", "Ga", "Ga", "Ga", "Ga", "N", "Ga", "N", "Ga", "N", "Ga", "N", "Ga", "N", "Ga", "N", "Ga", "N", "Ga", "N", "Ga", "N", "Ga", "N", "Ga", "N", "Ga", "N", "Ga", "N", "Ga", "N", "Ga", "N", "Ga", "N", "Ga", "N", "Ga", "N", "Ga", "N", "Ga", "N", "Ga", "N", "Ga", "N", "Ga", "N", "Ga", "N", "Ga", "N", "Ga", "N", "Ga", "N", "Ga", "N", "Ga", "N", "Ga", "N", "Ga", "N", "Ga", "N", "Ga", "Ga", "Ga", "Ga", "N", "N", "N", "N", "N", "N", "N", "Ga", "Ga", "Ga", "Ga", "N", "Ga", "Ga", "Ga", "N", "N", "N", "N", "Ga", "Ga", "Ga", "Ga", "N", "N", "N", "N", "Gd", "Gd", "Gd", "Gd", "Si", "Si", "Si", "Si", "Si", "Si", "Si", "Si", "Gd", "Gd", "Gd", "Gd", "Si", "Si", "Si", "Si", "Si", "Si", "Si", "Si", "Gd", "Gd", "Gd", "Gd", "Si", "Si", "Si", "Si", "Si", "Si", "Si", "Si", "Gd", "Gd", "Gd", "Gd"], "cartesian_positions_angstrom": [[-4.307, 5.662, -14.839], [-5.063, 9.422, -14.557], [0.408, 3.054, -14.593], [-0.313, 6.802, -14.375], [-3.721, 3.897, -13.5], [-8.767, 6.177, -13.349], [-4.793, 7.396, -13.388], [2.238, 3.447, -12.402], [-0.013, 5.432, -12.316], [-1.44, 2.641, -12.294], [-2.158, 7.376, -12.05], [-4.713, 5.489, -10.565], [-8.072, 5.22, -10.51], [-4.765, 8.187, -10.257], [1.611, 3.196, -10.199], [-4.807, 3.214, -10.195], [-1.6, 3.18, -10.107], [-1.49, 5.102, -10.073], [1.498, 5.192, -10.061], [-6.415, 5.836, -9.218], [-3.042, 5.865, -9.225], [-6.358, 7.776, -9.204], [-3.233, 2.604, -9.225], [-0.113, 0.656, -9.178], [0.0, 2.595, -9.185], [-3.17, 7.848, -9.168], [-0.008, 5.826, -9.104], [-6.379, 5.203, -7.382], [-3.176, 5.188, -7.368], [-6.378, 8.428, -7.376], [-6.387, 10.383, -7.34], [-3.195, 3.233, -7.38], [0.007, 3.23, -7.358], [-3.189, 8.44, -7.349], [-0.001, 5.182, -7.279], [-4.778, 5.833, -6.465], [-7.972, 5.826, -6.446], [1.598, 5.831, -6.411], [-1.605, 5.834, -6.418], [-1.601, 2.592, -6.441], [-7.966, 7.781, -6.435], [-4.784, 7.791, -6.439], [-1.591, 7.793, -6.432], [-1.598, 5.191, -4.582], [-1.595, 3.237, -4.606], [1.597, 5.19, -4.578], [1.595, 3.235, -4.604], [-4.781, 5.198, -4.604], [-4.782, 3.242, -4.602], [-7.97, 5.193, -4.596], [-4.784, 8.43, -4.607], [-3.188, 2.599, -3.682], [0.0, 5.836, -3.682], [0.0, 2.599, -3.682], [0.0, 0.642, -3.682], [-3.188, 7.792, -3.682], [-3.188, 5.836, -3.682], [-6.377, 7.792, -3.682], [-6.377, 5.836, -3.682], [0.0, 5.196, -1.841], [0.0, 3.239, -1.841], [0.0, 0.002, -1.841], [-6.377, 8.433, -1.841], [-3.188, 5.196, -1.841], [-3.188, 3.239, -1.841], [-6.377, 5.196, -1.841], [-3.188, 8.433, -1.841], [-1.594, 2.599, -0.92], [1.594, 5.836, -0.92], [1.594, 2.599, -0.92], [-7.971, 5.836, -0.92], [-4.783, 2.599, -0.92], [-1.594, 5.836, -0.92], [-4.783, 7.792, -0.92], [-4.783, 5.836, -0.92], [1.594, 5.196, 0.92], [1.594, 3.239, 0.92], [-7.971, 5.196, 0.92], [-4.783, 8.433, 0.92], [-1.594, 5.196, 0.92], [-1.594, 3.239, 0.92], [-4.783, 5.196, 0.92], [-4.783, 3.239, 0.92], [0.0, 2.599, 1.841], [0.0, 0.642, 1.841], [-6.377, 7.792, 1.841], [-6.377, 5.836, 1.841], [-3.188, 2.599, 1.841], [0.0, 5.836, 1.841], [-3.188, 7.792, 1.841], [-3.188, 5.836, 1.841], [0.0, 0.002, 3.682], [-6.377, 8.433, 3.682], [-6.377, 5.196, 3.682], [-3.188, 8.433, 3.682], [0.0, 5.196, 3.682], [0.0, 3.239, 3.682], [-3.188, 5.196, 3.682], [-3.188, 3.239, 3.682], [1.593, 2.604, 4.591], [-7.97, 5.842, 4.602], [-4.782, 7.798, 4.584], [-4.783, 5.843, 4.59], [-1.592, 2.598, 4.594], [1.592, 5.836, 4.614], [-4.783, 2.588, 4.581], [-1.594, 5.829, 4.616], [-4.779, 5.179, 6.392], [-7.976, 5.208, 6.423], [-1.584, 5.187, 6.448], [1.588, 5.2, 6.447], [-4.788, 3.228, 6.431], [1.596, 3.24, 6.448], [-4.777, 8.446, 6.444], [-1.598, 3.234, 6.453], [-3.21, 5.834, 7.342], [-6.355, 5.841, 7.333], [0.005, 0.656, 7.358], [-6.369, 7.801, 7.326], [-3.188, 7.781, 7.327], [-3.192, 2.571, 7.34], [-0.004, 2.619, 7.372], [-0.003, 5.818, 7.411], [-3.265, 5.15, 9.121], [-6.333, 5.177, 9.117], [-9.545, 5.246, 9.177], [-3.283, 3.216, 9.16], [-6.345, 8.466, 9.212], [-3.189, 8.419, 9.225], [0.064, 3.266, 9.219], [0.04, 5.221, 9.28], [-7.951, 7.763, 10.061], [-1.6, 7.714, 10.094], [-4.791, 7.824, 10.106], [-7.902, 5.815, 10.088], [-1.701, 5.705, 10.157], [1.657, 5.765, 10.227], [-4.805, 5.861, 10.252], [-1.616, 2.791, 10.625], [-3.052, 5.962, 12.015], [-6.657, 5.804, 11.994], [2.31, 4.871, 12.193], [-4.186, 3.163, 12.475], [-4.867, 8.282, 12.81], [0.684, 2.345, 12.927], [-0.063, 6.266, 13.25], [-5.955, 3.785, 13.944], [-6.83, 7.854, 14.198], [-1.184, 1.645, 14.321], [-1.916, 5.362, 14.534], [-4.254, 6.787, 15.569], [-3.449, 2.956, 15.602], [0.49, 4.141, 15.529], [-8.358, 5.319, 15.249], [-5.895, 4.252, 16.342], [-1.835, 5.62, 16.799], [-1.01, 1.604, 16.651], [-6.671, 8.041, 16.561], [-6.277, 6.093, 17.82], [-2.263, 7.658, 17.857], [-1.451, 3.572, 17.886], [2.513, 4.797, 17.812], [-4.644, 8.835, 19.026], [-3.863, 4.907, 19.03], [0.17, 6.265, 18.972], [0.95, 2.298, 18.979], [-6.248, 6.213, 20.188], [-2.258, 7.513, 20.204], [-1.472, 3.609, 20.199], [2.632, 5.028, 20.155], [-3.467, 2.96, 21.338], [0.588, 4.321, 21.147], [-8.187, 5.6, 21.404], [-4.253, 6.849, 21.298], [-1.896, 5.544, 22.482], [-0.954, 1.759, 22.526], [-6.574, 8.248, 22.394], [-5.823, 4.299, 22.526]]}, "structure_relaxed_in_r2scan": {"lattice_angstrom": [[3.188, 5.194, 0.0], [-9.565, 5.194, 0.0], [4.86, -1.304, 38.29]], "species": ["Si", "Si", "Si", "Si", "Si", "Si", "Si", "Gd", "Si", "Gd", "Gd", "Gd", "Gd", "N", "N", "N", "N", "Ga", "Ga", "N", "N", "Ga", "Ga", "N", "Ga", "Ga", "N", "Ga", "Ga", "N", "Ga", "N", "N", "N", "Ga", "N", "N", "N", "N", "Ga", "Ga", "Ga", "Ga", "Ga", "N", "Ga", "N", "Ga", "N", "Ga", "N", "Ga", "N", "Ga", "N", "Ga", "N", "Ga", "N", "Ga", "N", "Ga", "N", "Ga", "N", "Ga", "N", "Ga", "N", "Ga", "N", "Ga", "N", "Ga", "N", "Ga", "N", "Ga", "N", "Ga", "N", "Ga", "N", "Ga", "N", "Ga", "N", "Ga", "N", "Ga", "N", "Ga", "N", "Ga", "N", "Ga", "N", "Ga", "N", "Ga", "N", "Ga", "N", "Ga", "N", "Ga", "N", "Ga", "Ga", "Ga", "Ga", "N", "N", "N", "N", "N", "N", "N", "Ga", "Ga", "Ga", "Ga", "N", "Ga", "Ga", "Ga", "N", "N", "N", "N", "Ga", "Ga", "Ga", "Ga", "N", "N", "N", "N", "Gd", "Gd", "Gd", "Gd", "Si", "Si", "Si", "Si", "Si", "Si", "Si", "Si", "Gd", "Gd", "Gd", "Gd", "Si", "Si", "Si", "Si", "Si", "Si", "Si", "Si", "Gd", "Gd", "Gd", "Gd", "Si", "Si", "Si", "Si", "Si", "Si", "Si", "Si", "Gd", "Gd", "Gd", "Gd"], "cartesian_positions_angstrom": [[-4.295, 5.641, -14.891], [-5.011, 9.41, -14.625], [0.393, 2.952, -14.701], [-0.282, 6.758, -14.37], [-3.728, 3.86, -13.553], [-8.797, 6.114, -13.414], [-4.87, 7.379, -13.472], [2.186, 3.48, -12.466], [-0.015, 5.455, -12.312], [-1.415, 2.688, -12.332], [-2.207, 7.38, -12.084], [-4.685, 5.513, -10.594], [-8.073, 5.216, -10.541], [-4.75, 8.194, -10.213], [1.608, 3.212, -10.202], [-4.809, 3.227, -10.191], [-1.596, 3.212, -10.09], [-1.489, 5.133, -10.091], [1.488, 5.23, -10.094], [-6.41, 5.842, -9.215], [-3.044, 5.869, -9.19], [-6.364, 7.79, -9.208], [-3.227, 2.621, -9.231], [-0.113, 0.664, -9.176], [0.002, 2.616, -9.193], [-3.156, 7.851, -9.156], [-0.008, 5.844, -9.095], [-6.377, 5.208, -7.388], [-3.174, 5.189, -7.364], [-6.379, 8.437, -7.363], [-6.391, 10.39, -7.348], [-3.195, 3.239, -7.364], [0.009, 3.236, -7.346], [-3.184, 8.451, -7.329], [-0.0, 5.191, -7.291], [-4.778, 5.842, -6.46], [-7.972, 5.835, -6.448], [1.598, 5.837, -6.408], [-1.602, 5.838, -6.411], [-1.599, 2.596, -6.444], [-7.967, 7.787, -6.435], [-4.784, 7.797, -6.441], [-1.588, 7.794, -6.429], [-1.598, 5.192, -4.586], [-1.595, 3.238, -4.6], [1.597, 5.193, -4.583], [1.596, 3.237, -4.596], [-4.782, 5.2, -4.61], [-4.782, 3.245, -4.593], [-7.97, 5.196, -4.604], [-4.784, 8.433, -4.599], [-3.188, 2.599, -3.682], [0.0, 5.836, -3.682], [0.0, 2.599, -3.682], [0.0, 0.642, -3.682], [-3.188, 7.792, -3.682], [-3.188, 5.836, -3.682], [-6.377, 7.792, -3.682], [-6.377, 5.836, -3.682], [0.0, 5.196, -1.841], [0.0, 3.239, -1.841], [0.0, 0.002, -1.841], [-6.377, 8.433, -1.841], [-3.188, 5.196, -1.841], [-3.188, 3.239, -1.841], [-6.377, 5.196, -1.841], [-3.188, 8.433, -1.841], [-1.594, 2.599, -0.92], [1.594, 5.836, -0.92], [1.594, 2.599, -0.92], [-7.971, 5.836, -0.92], [-4.783, 2.599, -0.92], [-1.594, 5.836, -0.92], [-4.783, 7.792, -0.92], [-4.783, 5.836, -0.92], [1.594, 5.196, 0.92], [1.594, 3.239, 0.92], [-7.971, 5.196, 0.92], [-4.783, 8.433, 0.92], [-1.594, 5.196, 0.92], [-1.594, 3.239, 0.92], [-4.783, 5.196, 0.92], [-4.783, 3.239, 0.92], [0.0, 2.599, 1.841], [0.0, 0.642, 1.841], [-6.377, 7.792, 1.841], [-6.377, 5.836, 1.841], [-3.188, 2.599, 1.841], [0.0, 5.836, 1.841], [-3.188, 7.792, 1.841], [-3.188, 5.836, 1.841], [0.0, 0.002, 3.682], [-6.377, 8.433, 3.682], [-6.377, 5.196, 3.682], [-3.188, 8.433, 3.682], [0.0, 5.196, 3.682], [0.0, 3.239, 3.682], [-3.188, 5.196, 3.682], [-3.188, 3.239, 3.682], [1.593, 2.604, 4.599], [-7.97, 5.841, 4.595], [-4.782, 7.799, 4.594], [-4.782, 5.844, 4.584], [-1.592, 2.6, 4.602], [1.593, 5.837, 4.605], [-4.784, 2.592, 4.59], [-1.594, 5.832, 4.607], [-4.78, 5.188, 6.398], [-7.978, 5.21, 6.426], [-1.584, 5.195, 6.448], [1.589, 5.204, 6.447], [-4.791, 3.236, 6.431], [1.598, 3.245, 6.442], [-4.78, 8.447, 6.444], [-1.596, 3.243, 6.448], [-3.206, 5.844, 7.33], [-6.36, 5.848, 7.32], [0.003, 0.662, 7.343], [-6.375, 7.808, 7.35], [-3.19, 7.79, 7.346], [-3.19, 2.585, 7.351], [-0.002, 2.621, 7.381], [-0.002, 5.834, 7.382], [-3.26, 5.178, 9.133], [-6.349, 5.194, 9.12], [-9.55, 5.248, 9.181], [-3.272, 3.243, 9.155], [-6.358, 8.466, 9.207], [-3.197, 8.432, 9.227], [0.061, 3.279, 9.199], [0.042, 5.236, 9.262], [-7.966, 7.78, 10.125], [-1.588, 7.759, 10.108], [-4.81, 7.826, 10.133], [-7.917, 5.816, 10.078], [-1.679, 5.748, 10.13], [1.647, 5.801, 10.186], [-4.807, 5.86, 10.211], [-1.599, 2.819, 10.662], [-3.008, 6.042, 12.042], [-6.615, 5.768, 12.007], [2.298, 4.85, 12.189], [-4.204, 3.234, 12.522], [-4.921, 8.269, 12.86], [0.676, 2.311, 12.905], [-0.049, 6.288, 13.291], [-6.014, 3.744, 14.009], [-6.864, 7.827, 14.234], [-1.171, 1.639, 14.337], [-1.922, 5.361, 14.554], [-4.252, 6.768, 15.618], [-3.458, 2.918, 15.642], [0.466, 4.097, 15.574], [-8.361, 5.326, 15.307], [-5.895, 4.229, 16.369], [-1.848, 5.587, 16.817], [-1.046, 1.545, 16.675], [-6.674, 7.998, 16.566], [-6.273, 6.066, 17.819], [-2.27, 7.628, 17.856], [-1.473, 3.528, 17.872], [2.486, 4.739, 17.819], [-4.646, 8.812, 19.012], [-3.863, 4.882, 19.01], [0.162, 6.214, 18.985], [0.92, 2.254, 18.956], [-6.261, 6.197, 20.154], [-2.274, 7.426, 20.179], [-1.484, 3.546, 20.172], [2.617, 4.957, 20.146], [-3.482, 2.914, 21.308], [0.564, 4.256, 21.136], [-8.191, 5.576, 21.374], [-4.286, 6.833, 21.263], [-1.931, 5.448, 22.425], [-0.989, 1.664, 22.436], [-6.6, 8.212, 22.39], [-5.841, 4.256, 22.446]]}}], "notes_on_the_results": {"notes": ["the search could add or remove atoms at the chemical potentials given, as if from a reservoir, and the interface energy includes what that gained; had the two crystals been their only source, with pure elements left over, the same cells would give 1.00 J/m², or less if those elements reacted in turn"]}, "run_times": ["structure search with the learned potential PET-MAD (178 atoms): 762 s on 16 vCPUs (Intel Xeon).", "r²SCAN relaxation in our DFT code (178 atoms): 615 s on 16 vCPUs (AMD EPYC).", "r²SCAN single point in our DFT code (178 atoms): 1,380 s on 16 vCPUs (Intel Xeon)."]}